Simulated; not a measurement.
{"formula": "RhTc2O8", "space_group": "C2/m", "property": "refractive index and optical absorption", "method": {"name": "r²SCAN+rVV10 by independent particles, moved to HSE06's gap, without excitons, local fields, phonons or spin–orbit coupling", "program": "dft", "known_error": "We have no test on magnets, and in our tests on 54 other crystals with direct gaps over 1.2 eV, it missed the refractive index measured below the gap by 3% on average."}, "notes": ["In a magnet one shift for all transitions is crude, and those within an ion's own shell, which colour many such crystals, are missing.", "The onsets share the error of HSE06's gap. We have no test on such magnets, and in our tests on 44 magnetic insulators of 3d metals HSE06 missed the measured gap by 0.7 eV on average.", "The remaining notes are on the crystal's structure and ground state.", "r²SCAN+rVV10 can choose the wrong magnetic order, or give one to a crystal that really has none."], "caution": "Some of these results are doubtful; see the notes after them.", "structure": {"cell": {"a": 9.247, "b": 5.815, "c": 5.181, "beta": 92.99}, "sites": [["Rh", "2a", 0, 0, 0], ["Tc", "4i", 0.3421, 0, 0.3133], ["O", "4i", 0.1529, 0, 0.297], ["O", "4i", 0.3867, 0, 0.639], ["O", "8j", 0.1148, 0.2368, 0.8271]], "relaxed_in": "r²SCAN+rVV10", "starting_structure": "a calculated one from the Alexandria database"}, "values": {"refractive_index_at_long_wavelengths": 5.87, "electronic_permittivity": 34.5, "refractive_index_at_589_nm": 3.45, "refractive_index_at_589_nm_by_polarisation": {"at 34° from a": 2.78, "at 34° from c": 3.28, "at 22° from b": 4.16}, "birefringence_at_long_wavelengths": 5.438, "birefringence_at_589_nm": 1.384, "abbe_number": null, "onset_of_direct_absorption_at_1_per_μm_eV": 0.32, "onset_above_band_gap_eV": 0.0, "onset_of_direct_absorption_at_10_per_μm_eV": 0.35, "direct_absorption_at_589_nm_per_μm": 34, "efficiency_of_an_ideal_solar_cell_0.5_μm_thick_by_direct_absorption_percent": 5.8}, "ground_state": {"method": "r²SCAN+rVV10", "program": "dft", "energy_above_hull_meV_per_atom": 58, "magnetic_order": "antiferromagnetic", "kind_of_order_is_decided_in_this_method": false}, "notes_on_the_results": {"notes": ["Every transition is moved up by 0.15 eV, which makes the least direct gap 0.32 eV, as in HSE06. That is also its band gap.", "The transition across r²SCAN+rVV10's least direct gap is weak: its Kane energy 2|p|²/m is 0.35 eV, as a mean over polarisations. No transition at that point up to 3.0 eV higher has a mean Kane energy of 1 eV. But absorption is strong just above that gap, so the transition across the least direct gap doesn't describe the edge.", "Some polarisation reaches 1 per μm at 0.32 eV, and at 0.50 eV all of them do, a spread of 0.18 eV. The first polarisation lies at 22° from a and the last at 16° from c, 87° apart.", "Up to 7 eV, the mean ε₂, smoothed by 0.1 eV, has peaks of 42 at 0.5 eV, 9.9 at 2.2 eV and 9.0 at 4.2 eV.", "Light of 589 nm lies above the direct gap, so the index there is the real part of a complex one, which we haven't tested and which can change fast with the wavelength. The mean index doesn't rise from 656 nm to 486, where it is 3.58 and 2.81, so it has no Abbe number.", "Sunlight (AM1.5G) offers 68.7 mA/cm² above the band gap of 0.32 eV, of which a film 500 nm thick on a mirror, with no reflection at its front, absorbs 68.7. With only the radiative loss of a perfect absorber with that gap, a film's efficiency would be 5.8%.", "Where absorption is strong near so narrow a direct gap, a small error in that gap changes the index greatly, even at long wavelengths. So the index, the permittivity and any birefringence may be far off.", "HSE06 can hold up moments and open a false gap in a compound of a 4d or 5d metal that is really a metal, as many ruthenates and molybdates are.", "The remaining notes are on the crystal's structure and ground state.", "The crystal's relaxation began in space group P-3m1 with 11 atoms in the primitive cell, and didn't keep that symmetry.", "The magnetic order is undecided, since the lowest states are too close to rank with confidence.", "In r²SCAN+rVV10, a gap as narrow as this crystal's is often half the real one, or less."]}, "run_times": {"this_property": ["HSE06 single point with band energies, 4 runs (22 atoms, 32 k-points, spin-polarised): from 68 s to 88 s (both of those: bands at 7 k-points) on 16 vCPUs (Intel Xeon), summing to 5.3 min.", "PBEsol+U single point, 6 runs (22 atoms, 8 k-points, spin-polarised): 8 to 16 s each on 4 vCPUs (Intel Xeon), summing to 70 s.", "PBEsol+U search for the lowest filling of the orbitals (22 atoms, 8 k-points, spin-polarised, light settings): 4.0 min on 4 vCPUs (Intel Xeon).", "r²SCAN+rVV10 single point with independent-particle optics (22 atoms, 336 k-points, 168-point k-mesh for the optics, 187 bands, k·p interpolation between the k-points, spin-polarised): 2.4 min on 16 vCPUs (Intel Xeon).", "r²SCAN+rVV10 single point with independent-particle optics (22 atoms, 336 k-points, 1 k-point for the optics, 56 empty bands, spin-polarised): 3.2 min on 16 vCPUs (Intel Xeon).", "Together these used 3.3 vCPU-hours."]}}